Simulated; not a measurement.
{"formula": "NbTe2", "space_group": "C2/m", "property": "pair of antisites", "of": {"defect": "Nb and Te on each other's sites", "ends_as": "another defect, in which an exchanged atom lies far from the site that it was given", "charge": 0}, "method": {"name": "r²SCAN+rVV10 supercell, relaxed in a fixed cell", "program": "dft", "known_error": "It wasn't checked against measurement; in seven tests a larger cell changed it by up to 0.34 eV, and may change it by more where the two atoms aren't neighbours or leave their sites."}, "notes": ["Two nearby atoms of unlike elements, from among Nb and Te, were exchanged in a supercell of 54 atoms that repeats every 11.0 Å, and all atoms were relaxed in the fixed cell.", "An element's sites are numbered in the order in which the structure lists them.", "The values leave out spin–orbit coupling."], "structure": {"cell": {"a": 14.75, "b": 3.677, "c": 9.444, "beta": 110.59}, "sites": [["Nb", "2a", 0, 0, 0], ["Nb", "4i", 0.362, 0, 0.7106], ["Te", "4i", 0.004, 0, 0.3067], ["Te", "4i", 0.2956, 0, 0.381], ["Te", "4i", 0.3516, 0, 0.9874]], "relaxed_in": "r²SCAN+rVV10", "starting_structure": "a measured one from the Crystallography Open Database"}, "values": {"energy_to_exchange_two_nearby_atoms_eV": 3.74}, "ground_state": {"method": "r²SCAN+rVV10", "program": "dft", "energy_above_hull_meV_per_atom": 0, "magnetic_order": "none"}, "notes_on_the_results": {"notes": ["The cheapest pair that stays exchanged is Nb2–Te1 (2.75 Å), whose exchange takes 3.74 eV.", "The exchanged Te ends 1.3 Å from the site that it was given, so the energy is that of what the swap turns into, and not of a plain pair of antisites. The distances that shorten by 0.4 Å or more, to under 3.6 Å, are 1 Nb–Te from 3.57 to 2.68 Å, 1 Nb–Te from 3.68 to 2.72 Å, 1 Nb–Te from 3.68 to 2.85 Å and 1 Nb–Te from 3.85 to 2.94 Å. Besides, 1 Te and 1 Nb move by 1.3 Å.", "A learned potential (PET-OMat) gave DFT its first guesses, and found no other low minimum by pushing the atoms around this pair, leaving aside any in which it goes back. Also relaxed: Nb1–Te3 (5.92 Å) from its first guess, 1.23 eV higher; Nb1–Te3 (5.92 Å) from a pushed guess, 1.35 eV higher; Nb2–Te3 (4.55 Å), 1.57 eV higher; Nb2–Te2 (4.69 Å), 1.62 eV higher; Nb2–Te3 (4.18 Å), 1.94 eV higher. Part of that comparison is only on the relaxation's coarser k-points. Nb2–Te3 (2.67 Å), Nb2–Te2 (2.85 Å), Nb2–Te2 (2.92 Å), Nb1–Te1 (2.88 Å) and Nb1–Te3 (2.83 Å) don't count, since on relaxing one of the two atoms goes back to its own site. Further pairs were relaxed only with that potential, which puts Nb1–Te1 (4.67 Å), Nb1–Te3 (5.23 Å) and Nb1–Te2 (4.57 Å) higher, though it can misrank them."]}, "run_times": {"this_property": ["The learned potential PET-OMat, relaxations of a supercell with an antisite pair, 2 runs (54 atoms): 35 s (7 defect positions) and 62 s (6 defect positions) on 16 vCPUs (Intel Xeon).", "r²SCAN+rVV10 relaxation in a fixed cell, 14 runs (54 atoms, 12 k-points): from 71 s (7 steps) to 8.7 min (spin-polarised, 10 steps) on 16 vCPUs (AMD EPYC), summing to 36 min.", "r²SCAN+rVV10 single point, 25 runs: from 36 s (9 atoms, 648 k-points) to 3.7 min (54 atoms, 108 k-points) on 16 vCPUs (AMD EPYC), summing to 48 min.", "r²SCAN+rVV10 single point (9 atoms, 72 k-points): 27 s on 4 vCPUs (AMD EPYC).", "Together these used 23 vCPU-hours.", "Its runs, timed or not, include those on the perfect crystal."]}}